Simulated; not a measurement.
{"formula": "Ba3Th2ZrAs6", "space_group": "C2/m", "property": "spin–orbit splittings at the band edges", "method": {"name": "r²SCAN with spin–orbit coupling", "program": "dft", "known_error": "In our tests on 11 semiconductors with no atom heavier than tellurium, r²SCAN's split-off energies were typically 5% under the measured ones (in Carrier and Wei, arXiv:cond-mat/0403409), while its gaps are usually too narrow, and its spin splittings have had only one test against measurement (Sakano et al., arXiv:1205.3005)."}, "notes": ["The bands, and so the gap, were made self-consistent with spin–orbit coupling, with no atom moved.", "The crystal has an inversion, which with time reversal keeps every level twofold, so no band's spins are split.", "Coordinates of k are in the reciprocal axes of the conventional cell.", "The remaining notes are on the crystal's structure and ground state.", "With spin–orbit coupling a gap in r²SCAN+rVV10 is usually too narrow, so it needn't be nearer the real one than the gap without."], "caution": "Some of these results are doubtful; see the notes after them.", "structure": {"cell": {"a": 7.461, "b": 12.925, "c": 7.872, "beta": 108.46}, "sites": [["Ba", "2a", 0, 0, 0], ["Ba", "4g", 0, 0.3316, 0], ["Th", "4h", 0, 0.1664, 0.5], ["Zr", "2d", 0, 0.5, 0.5], ["As", "4i", 0.2518, 0, 0.7096], ["As", "8j", 0.2286, 0.3408, 0.7083]], "relaxed_in": "r²SCAN+rVV10", "starting_structure": "a calculated one from the Alexandria database"}, "values": {"r²SCAN_gap_without_the_coupling_eV": 0.21, "r²SCAN_gap_with_the_coupling_eV": 0.1, "valence_top_at": "Γ", "conduction_bottom_at": "zone-boundary point k = (0, 1, 0)", "valence_split_off_energy_eV": 0.28, "valence_spin_splitting_meV": 0, "valence_spin_splitting_coefficient_α_eV_Å": 0, "conduction_spin_splitting_meV": 0, "conduction_spin_splitting_coefficient_α_eV_Å": 0}, "ground_state": {"method": "r²SCAN+rVV10", "program": "dft", "energy_above_hull_meV_per_atom": 21, "magnetic_order": "none"}, "notes_on_the_results": {"notes": ["In so narrow a gap the coupling may have inverted the bands, which this calculation doesn't check.", "Without the coupling, the valence edge at Γ has three levels within 181 meV. With it, the second pair of levels there lies 127 meV lower than the first, and the third 379 meV lower. That fits one threefold level which the crystal field has split, with a split-off energy of 276 meV, though the levels' orbitals weren't examined.", "Without the coupling, the conduction edge isn't a threefold level that lies clear of the other bands, so it gets no split-off energy.", "The remaining notes are on the crystal's structure and ground state.", "In r²SCAN+rVV10, a gap as narrow as this crystal's is often half the real one, or less."]}, "run_times": {"this_property": ["r²SCAN single point, 2 runs (12 atoms): 6 s (3×3×3 k-mesh) and 13 s (108 k-points) on 4 vCPUs (AMD EPYC).", "r²SCAN single point with band energies, 2 runs (12 atoms, 80 k-points): 14 s (bands at 137 k-points) and 21 s (bands at 46 k-points) on 16 vCPUs.", "r²SCAN single point with band energies (12 atoms, 80 k-points, bands at 17 k-points): 12 s on 4 vCPUs (AMD EPYC).", "r²SCAN+SOC single point with band energies (12 atoms, 45 k-points, with a search for the band edges over many further k-points): 53 s on 16 vCPUs (Intel Xeon).", "Together these used 26 vCPU-minutes."]}}